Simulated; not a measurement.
{"formula": "Ca2P", "space_group": "Fm-3m", "property": "orbital make-up of the electronic states", "method": {"name": "r²SCAN+rVV10, with Löwdin's projections of the states", "program": "our DFT code", "known_error": "In our tests on 61 crystals, our DFT code and VASP agreed within 0.05 eV on a centre and 1 point on a share nine times in ten, but another choice of orbitals often changes a share by 10 to 60% of itself, and typically moves a centre by 0.1 eV, or by 0.3 for an early metal's d and 0.7 for a metal's p."}, "notes": ["Our DFT code projects the states on free atoms' orbitals, made orthogonal by Löwdin's method, and our own script averages over energy, so counts and shares are approximate.", "A shell's centre is the mean energy of the middle 80% of its filled states, over all its element's atoms, and its marks are the means around their 10% and 90% points. Its count includes its share of the bonds, so a formally empty shell has one too.", "Energies are from the Fermi level, and states are counted down to −17 eV. A shell may have gaps between its marks, so its centre is a mean and needn't be a level. Weight in a distant band can pull a mark far out, and the centre too.", "Densities of states are of both spins, and are converged to about 5%, except beside narrow peaks and in dips. Those at the Fermi level are averaged over about 0.1 eV, so beside a steep edge they take in its tail.", "The rest of the states lies in shells that aren't named, such as most elements' outer s, or in no orbital, as between the atoms. Most metals' empty p shells aren't projected on, so their neighbours' counts and shares take in part of that weight.", "The empty d shell of Ca is projected on for the shares, and not for the counts.", "The d shell of Ca is wide enough to take in part of the neighbours' states, so its weight at the Fermi level can be too high."], "structure": {"cell": {"a": 6.789}, "sites": [["Ca", "8c", 0.25, 0.25, 0.25], ["P", "4a", 0, 0, 0]], "relaxed_in": "r²SCAN+rVV10", "starting_structure": "a calculated one from the Alexandria database"}, "values": {"filled_shells": {"P 3p": {"electrons_per_atom": 4.9, "centre_eV": -3.31, "lower_mark_eV": -4.1, "upper_mark_eV": -2.9}}, "states_at_the_fermi_level_per_eV_per_atom": 0.37, "mean_states_per_eV_per_atom_in_ranges_from_the_fermi_level": {"−1.5 to 0 eV": 0.22, "−0.3 to 0 eV": 0.38, "0 to 0.3 eV": 0.38, "0 to 1.5 eV": 0.63}, "shares_at_the_fermi_level_percent": {"Ca 3d": 77, "P 3p": 5, "the rest": 18}, "states_at_the_fermi_level_per_eV_per_atom_of_its_element": {"Ca 3d": 0.43, "P 3p": 0.056}}, "ground_state": {"method": "r²SCAN+rVV10", "program": "our DFT code", "energy_above_hull_meV_per_atom": 56, "magnetic_order": "none"}, "notes_on_the_results": {"notes": ["Within 1.5 eV of the Fermi level the density of states, per eV and atom and averaged over about 0.1 eV, is highest (1.54) at the upper end of that range. Unaveraged, it is under 0.002, as in a gap or a very light band, from about −2.78 to −1.08 eV."]}, "run_times": {"this_property": ["Our DFT code, r²SCAN+rVV10 single point with density of states, 2 runs (3 atoms, 9×9×9 k-mesh, 17×17×17 k-mesh for the density of states): 8 to 9 s each on 4 vCPUs (AMD EPYC).", "Of these, the runs added for the analysis of the shells (methods run: r²SCAN+rVV10) used 32 vCPU-seconds.", "Of these, the runs added for the analysis of the Fermi level (methods run: r²SCAN+rVV10) used 36 vCPU-seconds.", "A calculation may also rest on runs that weren't added for it."]}}